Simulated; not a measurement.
{"formula": "RbInOSe", "space_group": "Pmc2_1", "property": "effective masses", "method": {"name": "r²SCAN+rVV10 without spin–orbit coupling or phonons, as the bare bands' conductivity masses, averaged over each edge's carriers at 300 K", "program": "The DFT code and BoltzTraP2 26.3.1", "known_error": "In our tests against HSE06 with spin–orbit coupling, r²SCAN's mean masses were 8% off for the electrons of 12 semiconductors and 13% off for the holes of nine, which were mostly too light."}, "notes": ["A carrier's mass is the harmonic mean over directions.", "The distance to the next band is the least at one k-point, among the states within 0.1 eV of the edge.", "Spin–orbit coupling on its heavy atoms can change the masses markedly.", "Coordinates of k are in the reciprocal axes of the conventional cell.", "The remaining notes are on the crystal's structure and ground state.", "The gap of an oxide of Zn, Cd, In or tetravalent Sn in r²SCAN+rVV10 is often half the real one."], "values": {"electron_mass_mₑ": 0.3, "electron_masses_by_direction_mₑ": {"along a": 0.22, "along b": 0.35, "along c": 0.4}, "electron_density_of_states_mass_mₑ": 0.3, "effective_density_of_conduction_states_at_300_K_per_cm3": 4.2e+18, "conduction_bottom_at": "Γ", "distance_to_the_next_conduction_band_eV": 1.99, "hole_mass_mₑ": 1.6, "hole_masses_by_direction_mₑ": {"along c": 0.66, "along a": 2.9, "along b": 24}, "hole_density_of_states_mass_mₑ": 2.4, "effective_density_of_valence_states_at_300_K_per_cm3": 9.3e+19, "valence_top_at": "zone-boundary point k = (0.5, 0.5, 0)", "distance_to_the_next_valence_band_eV": 0.14}, "structure": {"cell": {"a": 4.123, "b": 8.341, "c": 6.607}, "sites": [["Rb", "2a", 0, 0.2149, 0], ["In", "2b", 0.5, 0.3853, 0.4344], ["O", "2b", 0.5, 0.4213, 0.1243], ["Se", "2a", 0, 0.2018, 0.5026]], "relaxed_in": "r²SCAN+rVV10", "starting_structure": "a calculated one from the Open Quantum Materials Database"}, "ground_state": {"method": "r²SCAN+rVV10", "program": "dft", "energy_above_hull_meV_per_atom": 151, "magnetic_order": "none"}, "run_times": {"this_property": ["r²SCAN+rVV10 single point with band energies (8 atoms, 54 k-points, bands at 54 k-points): 12 s on 4 vCPUs (Intel Xeon).", "r²SCAN+rVV10 single point with band energies, 5 runs (8 atoms, 54 k-points): from 10 s (bands at 198 k-points) to 86 s (bands at 320 k-points) on 16 vCPUs (Intel Xeon), summing to 2.4 min.", "BoltzTraP2, band interpolation and Boltzmann transport (8 atoms, 4 bands, 586 irreducible k-points): 15 s on 4 vCPUs (AMD EPYC).", "Together these used 41 vCPU-minutes."]}}